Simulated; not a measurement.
{"fragment": "cyclo[CH(SiH3)CHCHCHCH]", "formula": "SiC5H8", "face": "NiSi(111)", "about": "Part of a network of reactions for the thermal atomic layer deposition of NiSi on itself. The slab was cut from the crystal at rev-vdW-DF2's lattice (a = 5.156, b = 3.364, c = 5.600 Å), and is 8.2 Å thick, with its lowest 57% of atoms held and Ni and Si outermost. In rev-vdW-DF2 it had the lowest surface energy, by only 1 to 3%, of 39 endings of 9 low-index faces that aren't polar, each in its smallest cell, at chemical potentials midway between those of the film's equilibria with its two neighbouring solids. In rev-vdW-DF2's tests of this slab with Cl, CO and an adatom, a finer k-mesh than the energies' moved an energy of adsorption by up to 0.01 eV (0.8%), a wider cell (where the site was the same) by 0.009 eV (0.7%), and more held layers by 0.03 eV (2.3%), where the percentages are of those energies' mean size.", "method": "Plane-wave PAW DFT. rev-vdW-DF2 made the structures and vibrations, from starts that learned potentials proposed, and r²SCAN+rVV10, optB88-vdW and RPBE are single points on those structures. optB88-vdW is close kin to rev-vdW-DF2, so their agreement shows little, and RPBE has no dispersion, so it binds large fragments too weakly. A star marks what is adsorbed. Each fragment is alone in its cell on a clean face, where a film that grows is crowded and rough. Energies are electronic, with no zero-point energy unless they say so. The slab is Ni42Si48, with its lowest 51 atoms held, in a cell of 1.16 nm² by 27.5 Å, with a dipole correction. Its k-mesh is 2×2 shifted for structures and 3×3 shifted for energies, which are extrapolated from a Gaussian smearing of 0.2 eV. Each energy had a search for lower electronic states. rev-vdW-DF2's also tested for a magnet, and the other methods have spin only where it found one. Free molecules and solids were relaxed in rev-vdW-DF2 too, in cells and meshes of their own, and each method has one cutoff for them and the slab. Atoms count as bonded within 1.22 times the sum of their covalent radii plus 0.1 Å, and hollows of different stacking aren't told apart. Wavenumbers are with the slab held still, so by the reduced mass the stretch of a bond to one of its atoms is too low, by up to about half where that atom is much the lighter.", "search": "The learned potential PET-MAD relaxed 112 starts, which were made by bringing the free molecule down onto the face, and as that could put its centre on the slab, 72 more that were docked. It then tried 96 changes to the lowest. Another learned potential relaxed 144 more starts. DFT relaxed 5 of the proposed structures.", "known_errors": ["Against 9 binding energies of H, O and small molecules on Ru, Rh and Ir, derived from measurements, the mean absolute error was 0.33 eV (29% of the mean size) in rev-vdW-DF2, 0.49 (43%) in r²SCAN+rVV10, 0.33 (29%) in optB88-vdW and 0.29 (25%) in RPBE. In rev-vdW-DF2, all of them were too strong. RPBE's error is mostly that of NH₃ and two alkanes, which it binds too weakly or not at all. In rev-vdW-DF2, 7 differences between them of over 0.2 eV (0.61 on average) were 25% off, and 100% had the right sign. So rev-vdW-DF2 missed our pass mark (0.2 eV and 25%, with differences under 50% off and 85% right in sign). Trends between faces are barely tested. No measured case had a halogen, a precursor or a large ligand, or was on Mo or a compound.", "A random 75 early fragments were searched again, about three times as hard and from another seed. In rev-vdW-DF2 that found a state over 0.1 eV lower (3% of a mean formation energy) in 6 of them, by at most 0.8 eV. The larger ones among them had had about 50 to 65 starts on PET-MAD, where later ones have 112."], "first_starts_that_became_something_else_on_PET-MAD": {"cyclo[CH(SiH2)CHCHCHCH]* + H*": 6}, "adsorption_energy_eV": {"reaction": "cyclo[CH(SiH3)CHCHCHCH](g) → cyclo[CH(SiH3)CHCHCHCH]*", "rev-vdW-DF2": -1.81, "r²SCAN+rVV10": -2.1, "optB88-vdW": -1.74, "RPBE": -0.54, "range": "1.56 eV, 101% of their mean size (0.36 eV without RPBE)", "signs": "agree"}, "formation_energy_eV": {"reaction": "SiH4(g) + 5 CH4(g) → cyclo[CH(SiH3)CHCHCHCH]* + 8 H2(g)", "rev-vdW-DF2": 4.19, "r²SCAN+rVV10": 4.66, "optB88-vdW": 4.22, "RPBE": 6.14, "range": "1.95 eV, 41% of their mean size (0.47 eV without RPBE)", "signs": "agree"}, "desorption": {"about": "Whole, by detailed balance with an ideal gas, assuming that every collision sticks with no barrier, on 15 sites a nm². It may react sooner. The adsorbate's atoms vibrate harmonically on a rigid slab, with imaginary modes and those under 50 cm⁻¹ raised to that, which understates the entropy of what is loosely bound.", "°C": [200, 300, 400], "rev-vdW-DF2_zero_point_change_on_adsorbing_eV": 0.02, "free_energy_of_adsorption_at_10_Pa_eV": {"rev-vdW-DF2": [-0.33, -0.02, 0.28], "r²SCAN+rVV10": [-0.62, -0.32, -0.01], "optB88-vdW": [-0.26, 0.04, 0.35]}, "log10_rate_constant_per_s": {"rev-vdW-DF2": [0.4, 3.7, 6.0], "r²SCAN+rVV10": [-2.7, 1.1, 3.7], "optB88-vdW": [1.1, 4.3, 6.4], "range": [3.8, 3.2, 2.7]}, "unbound_at_this_structure_or_too_weakly_bound_for_a_rate_in": ["RPBE"]}, "in_rev-vdW-DF2": {"bonded": "C to 1 Si (×3); C to 1 Ni", "bonds_to_the_slab_Å": {"C7–Si(s)": [1.92], "C9–Si(s)": [1.95], "C11–Si(s)": [1.9], "C13–Ni(s)": [2.13]}, "own_bonds_Å": {"Si1–H2": 1.49, "Si1–H3": 1.49, "Si1–H4": 1.49, "Si1–C5": 1.91, "C5–C7": 1.54, "C7–C9": 1.55, "C9–C11": 1.55, "C5–C13": 1.53, "C11–C13": 1.54}, "bader_charge_e": -1.89, "bader_charges_e": {"Si1": 2.63, "C5": -0.62, "C7": -0.6, "C9": -0.58, "C11": -0.63, "C13": -0.17}, "work_function_eV": {"clean": 4.92, "with_it": 4.64}, "d_band_centre_of_the_bonded_atoms_when_clean_eV": -2.02, "largest_move_of_a_slab_atom_Å": 0.4, "wavenumbers_cm-1": "80 81 130 169 207 219 259 411 470 531 585 620 657 699 742 764 829 851 891 900 916 927 927 970 973 1002 1013 1071 1116 1143 1164 1205 1210 1237 2146 2156 2160 2911 2938 2959 2978 3016", "poses_and_their_eV_above_it_on_the_structures_mesh": [["C to 1 Si (×3); C to 1 Ni", 0.0], ["C to 1 Si (×2); C to 1 Ni (×2)", 0.02], ["C to 1 Si (×3); C to 1 Ni", 0.03], ["C to 1 Ni; C to 1 Si (×3)", 0.04], ["C to 1 Si (×2)", 0.16]], "structure_Å": "Si1 0.00 0.00 4.37; H2 -1.42 -0.44 4.56; H3 0.19 1.32 5.05; H4 0.90 -1.01 5.01; C5 0.43 0.15 2.52; H6 1.49 0.46 2.48; C7 -0.48 1.13 1.75; H8 -0.63 2.12 2.21; C9 -1.80 0.35 1.54; H10 -2.52 0.55 2.35; C11 -1.38 -1.15 1.51; H12 -2.00 -1.79 2.16; C13 0.14 -1.15 1.78; H14 0.52 -2.07 2.23; Si(s) 0.33 1.25 0.01; Si(s) -2.73 0.68 -0.15; Si(s) -1.11 -1.74 -0.27; Ni(s) 1.06 -1.04 -0.15"}, "run_times": ["a search for a fragment's poses with the learned potential PET-MAD (104 atoms): 1,374 s on 16 vCPUs (AMD EPYC).", "relaxations with a learned potential, and not DFT (104 atoms): 32 s on one shared H100.", "rev-vdW-DF2 relaxation of a slab, 6 runs (90 to 104 atoms): 40 to 275 s each on 16 vCPUs (AMD EPYC).", "rev-vdW-DF2 single point on a slab, with a search for lower electronic states, 4 runs (90 to 104 atoms): 25 to 437 s each on 16 vCPUs (AMD EPYC).", "r²SCAN+rVV10 single point on a slab, with a search for lower electronic states, 2 runs (90 to 104 atoms): 171 to 185 s each on 16 vCPUs (AMD EPYC).", "optB88-vdW single point on a slab, with a search for lower electronic states, 2 runs (90 to 104 atoms): 38 to 77 s each on 16 vCPUs (AMD EPYC).", "RPBE single point on a slab, with a search for lower electronic states, 2 runs (90 to 104 atoms): 40 to 65 s each on 16 vCPUs (AMD EPYC).", "rev-vdW-DF2 force constants of an adsorbate by finite differences in the DFT code, 3 runs (104 atoms): 573 to 787 s each on 16 vCPUs (AMD EPYC)."]}